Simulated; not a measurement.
{"formula": "C6H14N2O10", "space_group": "P-1", "property": "refractive index and optical absorption", "method": {"name": "r²SCAN+rVV10 by independent particles, moved to HSE06's gap, without excitons, local fields, phonons or spin–orbit coupling", "program": "dft", "known_error": "In our tests on three crystals of molecules or rare-gas atoms the refractive index was 6 to 9% too high, partly because their relaxed cells are denser than the measured ones."}, "notes": ["Local fields, which are strong in a molecule or a molecular ion, would lower the index most along its bonds, and can halve the birefringence, though they hardly changed a carbonate's.", "The onsets rest on HSE06's gap, which is too narrow in such crystals, and leave out excitons, which lower a real edge and so take back much of that error, or reverse it. In our two tests, that gap lay 0.3 and 0.4 eV above the measured edge of absorption.", "Coordinates of k are in the reciprocal axes of the conventional cell.", "The remaining notes are on the crystal's structure and ground state.", "In a crystal of molecules, the gap in r²SCAN+rVV10 was typically 35 to 45% narrower than by G₀W₀ in our tests."], "values": {"refractive_index_at_long_wavelengths": 1.61, "electronic_permittivity": 2.6, "refractive_index_at_589_nm": 1.63, "refractive_index_at_589_nm_by_polarisation": {"at 38° from b": 1.54, "at 42° from c": 1.62, "at 35° from a": 1.73}, "birefringence_at_long_wavelengths": 0.169, "birefringence_at_589_nm": 0.186, "abbe_number": 45, "onset_of_direct_absorption_at_1_per_μm_eV": 4.38, "onset_above_band_gap_eV": 0.11, "onset_of_direct_absorption_at_10_per_μm_eV": 5.86, "direct_absorption_at_589_nm_per_μm": 0, "efficiency_of_an_ideal_solar_cell_0.5_μm_thick_by_direct_absorption_percent": 0.0}, "structure": {"cell": {"a": 4.617, "b": 7.785, "c": 7.937, "alpha": 64.96, "beta": 86, "gamma": 86.76}, "sites": [["C", "2i", 0.0421, 0.3742, 0.1928], ["C", "2i", 0.0394, 0.4164, 0.8627], ["C", "2i", 0.0753, 0.7, 0.9366], ["H", "2i", 0.0661, 0.6321, 0.2281], ["H", "2i", 0.1611, 0.9692, 0.8476], ["H", "2i", 0.2771, 0.3536, 0.2023], ["H", "2i", 0.3118, 0.6862, 0.9335], ["H", "2i", 0.3435, 0.9928, 0.1602], ["H", "2i", 0.3929, 0.2826, 0.8254], ["H", "2i", 0.4842, 0.8761, 0.3457], ["O", "2i", 0.0136, 0.1085, 0.1157], ["O", "2i", 0.0486, 0.279, 0.5131], ["O", "2i", 0.3038, 0.8191, 0.5859], ["O", "2i", 0.3441, 0.3982, 0.8442], ["O", "2i", 0.4795, 0.083, 0.7879], ["N", "2i", 0.0792, 0.7325, 0.6108]], "relaxed_in": "r²SCAN+rVV10", "starting_structure": "a measured one from the Crystallography Open Database"}, "ground_state": {"method": "r²SCAN+rVV10", "program": "dft", "energy_above_hull_meV_per_atom": 348, "magnetic_order": "none"}, "notes_on_the_results": {"notes": ["Every transition is moved up by 1.42 eV, which makes the least direct gap 4.38 eV, as in HSE06. The band gap in HSE06 is 4.27 eV, and without phonons nothing is absorbed between the two.", "The transition across r²SCAN+rVV10's least direct gap, at the zone-boundary point k = (0.5, 0, 0), is weak: its Kane energy 2|p|²/m is 0.11 eV, as a mean over polarisations. The first transition at that point whose mean Kane energy is 1 eV or more lies 2.04 eV higher.", "Some polarisation reaches 1 per μm at 4.38 eV, and at 5.56 eV all of them do, a spread of 1.18 eV. The first polarisation lies at 48° from c and the last at 43° from a, 83° apart.", "Up to 11 eV, the mean ε₂, smoothed by 0.1 eV, has peaks of 0.40 at 4.7 eV and 2.7 at 6.6 eV.", "The remaining notes are on the crystal's structure and ground state.", "Its volume ends 5% smaller than in the measured structure from which it began. The calculation leaves out thermal and zero-point expansion."]}, "run_times": {"this_property": ["HSE06 single point with band energies (32 atoms, 45 k-points, bands at 7 k-points): 19 s on 16 vCPUs (Intel Xeon).", "r²SCAN+rVV10 single point with independent-particle optics (32 atoms, 72 k-points, 36-point k-mesh for the optics, 123 bands, k·p interpolation between the k-points): 31 s on 16 vCPUs (Intel Xeon).", "r²SCAN+rVV10 single point with independent-particle optics (32 atoms, 72 k-points, 1 k-point for the optics, 43 empty bands): 22 s on 16 vCPUs (Intel Xeon).", "Together these used 19 vCPU-minutes."]}}